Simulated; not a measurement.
{"formula": "CdZn3Te4", "space_group": "P-43m", "property": "point defect", "of": {"defect": "In on Cd's site"}, "method": {"name": "r²SCAN+rVV10 supercell at one k-point, searched from several starting structures in PBEsol, corrected for its size, and set against HSE06's band edges", "program": "VASP 6.6.1, with our DFT code for the band edges and the permittivity, and pydefect 0.10.1 for the correction", "known_error": "Twenty donors' levels were 0.15 eV from measured ones on average, but the seven deeper than 0.1 eV were 0.4 off and the worst 1.4; formation energies were 0.5 eV off for Schottky and Frenkel pairs, nearly all in halides, and a like calculation of neutral oxygen vacancies was 0.8 eV off."}, "notes": ["Charges from +1 to −1 were calculated, in a supercell of 48 atoms whose images lie 10.7 Å apart. There, at one mean-value k-point, away from Γ, VASP relaxed nine defect structures with PBEsol, and then, with r²SCAN+rVV10, the best at each charge that the defect held. A relaxation stops, often at its first step in the second functional, once it is predicted to gain under 4 meV more in the first or 8 meV in the second, and that gain is counted. One that runs out of steps may have up to 50 meV left. The size correction (after Kumagai and Oba) uses a static permittivity of 10.5.", "The remaining notes are on the crystal's structure and ground state.", "The gap in r²SCAN+rVV10 is typically 20 to 30% too narrow, by our tests.", "With spin–orbit coupling a gap in r²SCAN+rVV10 is usually too narrow, so it needn't be nearer the real one than the gap without."], "caution": "Some of these results are doubtful; see the notes after them.", "values": {"host_band_gap_eV": 2.04, "stable_charges": [1, -1], "further_charges_may_be_stable": true, "transition_levels": [{"charges": "+1/-1", "above_valence_band_eV": 1.94, "below_conduction_band_eV": 0.1}], "formation_energy_with_fermi_level_at_valence_band_top_eV": {"+1": -0.77, "-1": 3.11}, "formation_energy_with_fermi_level_in_mid_gap_eV": 0.26, "growth_for_these_energies": {"favours_the_defect": "most", "chemical_potentials_from_elements_at_0_K_eV": {"In": -0.01, "Cd": -0.16}, "in_equilibrium_with": ["the phases into which the crystal would decompose, in its place", "solid ZnTe from the Materials Project", "solid InTe (structure by analogy)"]}}, "structure": {"cell": {"a": 6.192}, "sites": [["Cd", "1a", 0, 0, 0], ["Zn", "3c", 0, 0.5, 0.5], ["Te", "4e", 0.2598, 0.2598, 0.2598]], "relaxed_in": "r²SCAN+rVV10", "starting_structure": "an ordered model of a disordered alloy, made by putting other elements into a structure from the Materials Project or the Crystallography Open Database and relaxing it with the learned potential PET-OMat"}, "ground_state": {"method": "r²SCAN+rVV10", "program": "our DFT code", "energy_above_hull_meV_per_atom": 11, "magnetic_order": "none"}, "notes_on_the_results": {"notes": ["Aligned by the mean electrostatic potential, HSE06's valence-band top lies 0.25 eV below r²SCAN+rVV10's, and its conduction-band bottom 0.23 eV above r²SCAN+rVV10's, whose gap is 1.57 eV with the supercell's settings. These values leave out spin–orbit coupling, which narrows the ground state's gap by 0.27 eV. Unless it is said below, a deep level stays put while those edges move, so its depth changes by that edge's shift.", "The level (+1/−1) takes more than one electron at once, but there the charge 0 lies 0.04 eV higher with its electron self-trapped (and its self-interaction taken out), so near that a negative U isn't shown.", "At a charge of +1, it has 4 Te at 2.77 Å, where Cd had 4 Te at 2.79 Å. At a charge of −1, it has 4 Te at 2.93 to 3.56 Å and 3 Zn at 3.05 to 3.11 Å, where Cd had 4 Te at 2.79 Å, and lies 1.9 Å off the site.", "These energies put the crystal 11 meV per atom above its competing phases of other formulas, which is within the functional's error, so it is taken as level with them, which narrows the chemical potentials' range or fixes them.", "These further numbers aren't settled. The distortion that traps the electron costs 0.37 eV, so that its light would peak at 1.60 eV.", "With the Fermi level at the valence-band top, the formation energy is 1.21 eV at a charge of 0. By these runs that charge is never stable.", "With the Fermi level less than 0.77 eV above the valence-band top its energy is below zero, so it would form until it had pushed the Fermi level back.", "The level (+1/−1) lies so near the conduction-band bottom that the charge −1 may not be stable. Only the nearest neighbours are listed, so longer bonds may be left out."]}, "run_times": {"this_property": ["Our DFT code, r²SCAN single point, 2 runs (8 atoms): 6 s (54 k-points) and 10 s (256 k-points) on 4 vCPUs (AMD EPYC).", "Our DFT code, r²SCAN single point with band energies, 3 runs (8 atoms): from 6 s (5×5×5 k-mesh, bands at 4 k-points) to 10 s (54 k-points, bands at 19 k-points) on 4 vCPUs (AMD EPYC), summing to 25 s.", "Our DFT code, HSE06 single point with band energies (8 atoms, 54 k-points, bands at 1 k-point): 18 s on 16 vCPUs (AMD EPYC).", "Our DFT code, r²SCAN DFPT Γ-point phonons, permittivity and Born charges with their ground state (8 atoms, 54 k-points, 6×6×6 k-mesh for the density and further k-points of its own for the field's response): 75 s on 4 vCPUs (AMD EPYC).", "pydefect, finite-size charge corrections, 13 runs: 1 to 3 s each on 4 vCPUs, summing to 26 s.", "Its runs, timed or not, include those on the perfect crystal, and any on an element, but not those behind its hull of competing phases."]}}